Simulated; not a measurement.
{"fragment": "F2", "formula": "F2", "face": "θ-CuAl₂(001)", "about": "Part of a network of reactions for the thermal atomic layer deposition of CuAl2 on itself. The slab was cut from the crystal at rev-vdW-DF2's lattice (a = 6.044, c = 4.870 Å), and is 7.1 Å thick, with its lowest 55% of atoms held and Al outermost. In rev-vdW-DF2 it had the lowest surface energy of 29 endings of 9 low-index faces that aren't polar, each in its smallest cell, at chemical potentials midway between those of the film's equilibria with its two neighbouring solids. In rev-vdW-DF2's tests of this slab with Cl, CO and an adatom, a finer k-mesh than the energies' moved an energy of adsorption by up to 0.07 eV (5.8%), a wider cell (where the site was the same) by 0.02 eV (1.8%), and more held layers by 0.10 eV (8.0%), where the percentages are of those energies' mean size. The film is taken to be this form of the crystal, though it may grow in another, or be amorphous.", "method": "Plane-wave PAW DFT. rev-vdW-DF2 made the structures and vibrations, from starts that learned potentials proposed, and r²SCAN+rVV10, optB88-vdW and RPBE are single points on those structures. optB88-vdW is close kin to rev-vdW-DF2, so their agreement shows little, and RPBE has no dispersion, so it binds large fragments too weakly. A star marks what is adsorbed. Each fragment is alone in its cell on a clean face, where a film that grows is crowded and rough. Energies are electronic, with no zero-point energy unless they say so. The slab is Al64Cu24, with its lowest 48 atoms held, in a cell of 1.46 nm² by 25 Å, with a dipole correction. Its k-mesh is 3×3 for structures and 3×3 for energies, which are extrapolated from a Gaussian smearing of 0.2 eV. Each energy had a search for lower electronic states. rev-vdW-DF2's also tested for a magnet, and the other methods have spin only where it found one. Free molecules and solids were relaxed in rev-vdW-DF2 too, in cells and meshes of their own, and each method has one cutoff for them and the slab. Atoms count as bonded within 1.22 times the sum of their covalent radii plus 0.1 Å, and hollows of different stacking aren't told apart. Wavenumbers are with the slab held still, so by the reduced mass the stretch of a bond to one of its atoms is too low, by up to about half where that atom is much the lighter.", "search": "The learned potential PET-MAD relaxed 40 starts, which were made by docking it at random sites. Another learned potential relaxed 48 more starts. DFT relaxed 1 of the proposed structures.", "known_errors": ["Against 9 binding energies of H, O and small molecules on Ru, Rh and Ir, derived from measurements, the mean absolute error was 0.33 eV (29% of the mean size) in rev-vdW-DF2, 0.49 (43%) in r²SCAN+rVV10, 0.33 (29%) in optB88-vdW and 0.29 (25%) in RPBE. In rev-vdW-DF2, all of them were too strong. RPBE's error is mostly that of NH₃ and two alkanes, which it binds too weakly or not at all. In rev-vdW-DF2, 7 differences between them of over 0.2 eV (0.61 on average) were 25% off, and 100% had the right sign. So rev-vdW-DF2 missed our pass mark (0.2 eV and 25%, with differences under 50% off and 85% right in sign). Trends between faces are barely tested. No measured case had a halogen, a precursor or a large ligand, or was on Mo or a compound.", "A random 75 early fragments were searched again, about three times as hard and from another seed. In rev-vdW-DF2 that found a state over 0.1 eV lower (3% of a mean formation energy) in 6 of them, by at most 0.8 eV. The larger ones among them had had about 50 to 65 starts on PET-MAD, where later ones have 112."], "first_starts_that_became_something_else_on_PET-MAD": {"2 F*": 40}, "outcome": "No minimum was found in which it stays whole. In rev-vdW-DF2 the lowest of its starts relaxed to 2 F*.", "run_times": ["a search for a fragment's poses with the learned potential PET-MAD (90 atoms): 141 s on 16 vCPUs (AMD EPYC).", "relaxations with a learned potential, and not DFT (90 atoms): 9 s on one shared H100.", "rev-vdW-DF2 relaxation of a slab, 2 runs (88 to 90 atoms): 45 to 498 s each on 16 vCPUs (AMD EPYC).", "rev-vdW-DF2 single point on a slab, with a search for lower electronic states, 2 runs (88 atoms): 29 to 243 s each on 16 vCPUs (AMD EPYC).", "r²SCAN+rVV10 single point on a slab, with a search for lower electronic states (88 atoms): 112 s on 16 vCPUs (AMD EPYC).", "optB88-vdW single point on a slab, with a search for lower electronic states (88 atoms): 32 s on 16 vCPUs (AMD EPYC).", "RPBE single point on a slab, with a search for lower electronic states (88 atoms): 34 s on 16 vCPUs (AMD EPYC)."]}